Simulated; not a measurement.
{"formula": "BaDy2PdO5", "space_group": "P4/mbm", "property": "point defect", "of": {"defect": "Dy vacancy"}, "method": {"name": "r²SCAN supercell at one k-point, searched from several starting structures in PBEsol, corrected for its size, and set against HSE06's band edges", "program": "VASP 6.6.1, with our DFT code for the band edges and the permittivity, and pydefect 0.10.1 for the correction", "known_error": "This sort of defect wasn't checked systematically, but donors' levels deeper than 0.1 eV were 0.4 eV from measured ones on average, and anion vacancies' 0.6 eV, and localised holes were up to 0.8 eV too deep; formation energies were 0.5 eV off for Schottky and Frenkel pairs, nearly all in halides, and a like calculation of neutral oxygen vacancies was 0.8 eV off."}, "notes": ["Aligned by the mean electrostatic potential, HSE06's valence-band top lies 0.80 eV below r²SCAN's, and its conduction-band bottom 0.60 eV above r²SCAN's, whose gap is 2.49 eV with the supercell's settings. The 4f electrons of Dy are held in the core, so any band edge, level or trapping that they would bring is left out. Unless it is said below, a deep level stays put while those edges move, so its depth changes by that edge's shift.", "At a charge of −1 or above, the vacancy's holes can bond the anions around it in many ways. So further starting structures brought those anions together, or moved one towards the empty site. The most promising new structures, if any, were also relaxed in r²SCAN, and count where it finds them clearly lower. A still lower one isn't ruled out.", "Only the nearest neighbours are listed, so longer bonds may be left out. In such a compound of Pd, HSE06's gap may be too wide as well as too narrow, and the levels' depths err with it. The edges' error also passes into the formation energies of charged states, and of those with a shallow or localised carrier.", "The remaining notes are on the crystal's structure and ground state.", "Dy is calculated as trivalent, with its 4f electrons held in the core, so their moment and levels are left out. Its PAW file is pslibrary's, regenerated with an added f projector that was set by agreement with VASP.", "The gap in r²SCAN is usually too narrow, but the 4f levels that are left out, above all Pr's and Tb's, can really lie inside a wide gap, and make the real one narrower still."], "caution": "Some of these results are doubtful; see the notes after them.", "values": {"host_band_gap_eV": 3.89, "stable_charges": [0, -1, -2, -3], "further_charges_may_be_stable": true, "transition_levels": [{"charges": "0/-1", "above_valence_band_eV": null, "below_conduction_band_eV": null}, {"charges": "-1/-2", "above_valence_band_eV": null, "below_conduction_band_eV": null}, {"charges": "-2/-3", "above_valence_band_eV": 0.96, "below_conduction_band_eV": 2.92, "kind": "hole localised at the defect"}], "formation_energy_with_fermi_level_at_valence_band_top_eV": {"0": null, "-1": 5.17, "-2": 5.34, "-3": 6.3}, "formation_energy_with_fermi_level_in_mid_gap_eV": 0.47, "growth_for_these_energies": {"favours_the_defect": "most", "chemical_potentials_from_elements_at_0_K_eV": {"Dy": -8.14}, "in_equilibrium_with": ["O₂ gas at 1000 K and 1 bar", "solid Ba₄Pd₃O₉ (structure by analogy)", "solid DyPd₂O₄ (structure by analogy)"]}, "opposite_growth": {"chemical_potentials_from_elements_at_0_K_eV": {"Dy": -7.48}, "in_equilibrium_with": ["elemental Pd", "solid Dy₂O₃ from the Materials Project", "solid Ba₂PdO₃ from the Materials Project"], "adds_to_formation_energy_eV": 0.67}, "unpaired_electrons_outside_4f_shells": {"-1": 0, "-2": 1, "-3": 0}, "capture_of_a_carrier": {"charge_before": -2, "captures": "electron", "zero_phonon_line_eV": 2.92, "relaxation_energy_eV": 0.77, "mean_phonon_energy_meV": 60, "huang_rhys_factor": 12.9, "classical_barrier_to_nonradiative_capture_eV": 1.51, "emission_peak_if_radiative_eV": 2.15, "emission_width_at_300_K_eV": 0.56}}, "structure": {"cell": {"a": 6.512, "c": 5.855}, "sites": [["Ba", "2a", 0, 0, 0], ["Dy", "4h", 0.1731, 0.6731, 0.5], ["Pd", "2d", 0, 0.5, 0], ["O", "2b", 0, 0, 0.5], ["O", "8k", 0.3591, 0.8591, 0.259]], "relaxed_in": "r²SCAN", "starting_structure": "a measured one from the Crystallography Open Database"}, "ground_state": {"method": "r²SCAN", "program": "our DFT code", "energy_above_hull_meV_per_atom": 0, "magnetic_order_without_4f_moments": "none"}, "notes_on_the_results": {"notes": ["Charges from +1 to −3 were calculated, in a supercell of 72 atoms whose images lie 10.9 Å apart. There, at one mean-value k-point, away from Γ, VASP relaxed 33 defect structures with PBEsol, and then, with r²SCAN, the best at each charge that the defect held. A relaxation stops, often at its first step in the second functional, once it is predicted to gain under 4 meV more in the first or 8 meV in the second, and that gain is counted. One that runs out of steps may have up to 50 meV left. The size correction (after Kumagai and Oba) uses a static permittivity of 23.", "The level (0/−1) isn't settled: at a charge of 0, its hole might trap itself in so polar a crystal, and no distortion that would trap it was calculated. The level (−1/−2) isn't settled, since if the localised hole comes out too deep, it comes out too near the valence band. The crossing (−1/−3) doesn't depend on that, and lies 0.57 eV above the valence-band top. At the level (−2/−3) the hole is localised on a single Pd (one with 4 O neighbours). Its energy is taken from the orbital that it empties, in the distorted cell with that orbital filled, since r²SCAN would spread it out, and moves with the valence-band top from r²SCAN to HSE06. It isn't known whether the defect can turn positive.", "At a charge of −3, its 8 nearest O (at first 2.22 to 2.49 Å away) move about 0.2 Å outwards. At a charge of −1, one O atom nearby moves 1.4 Å, and then has 1 O at 1.50 Å. At a charge of −2 the defect has the localised hole. 51% of its orbital is on one Pd, with 35% in all on two O nearby. The Pd's 4 bonds to O, of 1.98 to 2.02 Å, shorten by between 0.00 and 0.09 Å.", "At a charge of −2 the defect can capture an electron from the conduction-band bottom, which frees 2.92 eV. The atoms then move, by 2.4 amu^½ Å in mass-weighted distance, and give 0.77 eV to phonons, so the emission peaks at 2.15 eV. Of that relaxation, 0.33 eV is the correction for the cell's size, mostly for the ions' polarisation beyond it. The motion and its forces are only those within the cell. By the forces that set off that motion, the phonons' mean energy is 60 meV, and so the Huang–Rhys factor is 13. That makes the band 0.50 eV wide at half its height in the cold, and 0.56 eV at 300 K. The two states' parabolas cross 1.5 eV up, which is the classical barrier to capture without light. Any error in HSE06's gap passes into these energies. Stiff modes rule the phonons' mean energy, so the Huang–Rhys factor is a lower bound. The electron is taken from its band's edge, though by this method it first traps itself in this crystal, by 0.88 eV, which would lower the zero-phonon line by as much. In our tests in GaN, this method's emission peaks were 0.15 to 0.9 eV too low.", "These further numbers aren't settled. A state at a charge of 0 isn't counted, since this method can't put a further, loosely held hole on the same footing as the trapped first one. If it is counted, then by r²SCAN's own states, at +1, 0, −1 and −3, without the trapped one, (0/−3) lies 0.63 eV above the valence-band top, and the metastable (0/−1) lies 0.75 eV above the valence-band top.", "By this method a hole also traps itself in the perfect crystal, by 0.41 eV, so no more than the rest of its depth binds it to the defect.", "These numbers aren't settled, and are only for information. With the Fermi level at the valence-band top, the formation energy came out at 5.12 eV or less at a charge of 0. A bound isn't a run's energy, but that of the next charge with a weakly bound carrier added. Counted from the valence-band top, the runs put the level (−1/−2) at 0.17 eV.", "O₂ is taken as no richer than at 1000 K and 1 bar, and all else is at 0 K. With the Fermi level less than 1.79 eV below the conduction-band bottom its energy is below zero, so it would form until it had pushed the Fermi level back."]}, "run_times": {"this_property": ["Our DFT code, r²SCAN single point (18 atoms, 36 k-points): 13 s on 4 vCPUs (Intel Xeon).", "Our DFT code, HSE06 single point with band energies (18 atoms, 36 k-points, bands at 6 k-points): 2.6 min on 16 vCPUs (Intel Xeon).", "Our DFT code, r²SCAN single point with band energies (18 atoms, 5×5×5 k-mesh, bands at 4 k-points): 21 s on 4 vCPUs (Intel Xeon).", "Our DFT code, r²SCAN DFPT Γ-point phonons, permittivity and Born charges with their ground state (18 atoms, 54 k-points, 96-point k-mesh for the field's response in a reduced basis): 4.4 min on 16 vCPUs (AMD EPYC).", "pydefect, finite-size charge corrections, 43 runs: 2 to 4 s each on 4 vCPUs, summing to 1.8 min.", "Its runs, timed or not, include those on the perfect crystal, and any on an element, but not those behind its hull of competing phases."]}}